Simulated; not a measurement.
{"formula": "Cs4PbBr6", "space_group": "R-3c", "property": "a first look at the phonon spectrum and its stability", "method": {"name": "harmonic phonons in a learned potential, starting from the crystal as relaxed in r²SCAN+rVV10", "program": "the learned potential PET-OMAD", "settings": {"potential": "PET-OMAD"}, "run_in": "PET-OMAD", "by_quantity": ["standard entropy: PET-OMAD, harmonic, on a structure that the potential relaxed and DFT didn't, at 298 K", "heat capacity: PET-OMAD, harmonic, at constant volume, on a structure that the potential relaxed and DFT didn't, at 298 K", "highest phonon at Γ without LO–TO splitting: PET-OMAD, harmonic, on a structure that the potential relaxed and DFT didn't"], "in_general": "The potential, and not DFT, relaxes the crystal. Force constants come from moving each atom in a supercell. A potential has no electric fields or spins, so the LO–TO splitting is missing. In PET-MAD, 14 of 217 non-magnetic crystals known at room temperature have imaginary modes, and nine in ten of the stable ones' entropies lie within 8% of measured ones (CRC Handbook; Robie and Hemingway, 1995). The potential gives the forces, and no DFT is run. Our own scripts relax the crystal, and find the force constants and frequencies at the calculated wavevectors. phonopy interpolates, and the scripts sum over its modes."}, "notes": ["Dispersion: every mode's frequency in cm⁻¹ along three lines from Γ, in the reciprocal axes of the conventional cell, up to the wave that doubles the primitive cell. A point with * is interpolated."], "values": {"has_no_imaginary_phonon_by_a_learned_potential": true, "lowest_optical_phonon_at_Γ_(negative_if_imaginary)_by_a_learned_potential_in_cm⁻¹": 20, "highest_phonon_at_Γ_without_the_LO_shift_by_a_learned_potential_in_cm⁻¹": 120, "lowest_phonon_among_the_waves_that_double_the_cell_(negative_if_imaginary)_by_a_learned_potential_in_cm⁻¹": 18, "most_imaginary_phonon_(negative_or_0_if_there_is_none)_by_a_learned_potential_in_cm⁻¹": 0, "top_of_the_phonon_spectrum_by_a_learned_potential_in_cm⁻¹": 123, "mean_phonon_frequency_by_a_learned_potential_in_cm⁻¹": 62, "ratio_of_the_lowest_phonon_gap's_upper_edge_to_its_lower_(1_if_there_is_no_gap)_by_a_learned_potential": 1, "zero-point_energy_by_a_learned_potential_in_meV_per_atom": 11.5, "vibrational_entropy_at_298_K_by_a_learned_potential_in_J/(K·mol_of_atoms)": 57.8, "harmonic_heat_capacity_at_298_K_by_a_learned_potential_in_J/(K·mol_of_atoms)": 24.7}, "structure": {"cell": {"a": 13.597, "c": 17.244}, "sites": [["Cs", "6a", 0, 0, 0.25], ["Cs", "18e", 0.3769, 0, 0.25], ["Pb", "6b", 0, 0, 0], ["Br", "36f", 0.0297, 0.1948, 0.398]], "relaxed_in": "r²SCAN+rVV10", "starting_structure": "a measured one from the Crystallography Open Database"}, "notes_on_the_results": {"notes": ["Harmonic phonons in the learned potential PET-OMAD, which learned PBEsol, from moving each atom in a supercell at least 19 Å across. The potential itself relaxed the crystal, to 41.45 Å³ per atom, and every value here is for that structure, which DFT didn't relax. The potential has no electric fields, so a polar insulator's LO–TO splitting is missing, and the top of its spectrum may be too low.", "Stability: no mode is imaginary at the wavevectors that were calculated, and the interpolation finds none between them, though it can miss a weak instability to a uniform strain.", "At Γ the optical modes are at 20 (×2), 32 (×2), 34, 35, 36 (×2), 37, 38 (×2), 40, 41, 41 (×2), 43, 44 (×2), 45 (×2), 48, 49, 50, 52 (×2), 53, 54 (×2), 57 (×2), 57, 59, 59 (×2), 62 (×2), 65 (×2), 66, 69 (×2), 71 (×2), 77 (×2), 77 (×2), 81, 81, 82, 89, 91 (×2), 96, 100, 101 (×2), 105 (×2), 106 (×2), 119 and 120 cm⁻¹. The whole spectrum's top is 123 cm⁻¹.", "On the zone's boundary, where a wave doubles the cell, the lowest mode at each point is 18 cm⁻¹ at q = (1/2, 0, 1/2), 20 cm⁻¹ at q = (0, 1/2, 1) and 25 cm⁻¹ at q = (0, 0, 3/2). The softest has 51% of its kinetic energy on Cs, 35% on Br and 13% on Pb. Cs moves furthest. Here q is in the reciprocal axes of the conventional cell.", "The spectrum has no gap wider than 6 cm⁻¹.", "The mean frequency is 62 cm⁻¹. By element it is 48 for Cs, 65 for Pb and 70 for Br. At 298 K the root-mean-square displacement along one axis, averaged over all directions, is 0.203 Å for Cs, 0.161 Å for Pb and 0.196 Å for Br.", "The zero-point energy is 11.5 meV per atom, and the vibrational free energy, with it, is −101 meV per atom at 298 K, −312 at 600 K and −653 at 1000 K. At 298 K the entropy is 57.8 and the heat capacity at constant volume 24.7 J/(K·mol of atoms), which is 99% of 3R. These leave out anharmonicity, thermal expansion and any part of the electrons or spins.", "Along (ζ, 0, 0), ζ = 0: 0 (×3), 20 (×2), 32 (×2), 34, 35, 36 (×2), 37, 38 (×2), 40, 41, 41 (×2), 43, 44 (×2), 45 (×2), 48, 49, 50, 52 (×2), 53, 54 (×2), 57 (×2), 57, 59, 59 (×2), 62 (×2), 65 (×2), 66, 69 (×2), 71 (×2), 77 (×2), 77 (×2), 81, 81, 82, 89, 91 (×2), 96, 100, 101 (×2), 105 (×2), 106 (×2), 119, 120; ζ = 3/4*: 21, 21, 22, 25, 27, 29, 29, 32, 34, 35, 35, 36, 38, 38, 40, 40, 42, 42, 43, 43, 44, 45, 46, 47, 48, 49, 51, 52, 52, 53, 54, 55, 58, 59, 59, 60 (×2), 61, 61, 63, 64, 65, 70, 70, 72, 73, 75, 76, 77, 77, 77, 82, 83, 91, 95, 95, 98, 99, 103, 104, 109, 110, 116, 119, 120, 121; ζ = 3/2: 20, 21, 21, 25, 26, 30, 30, 31, 32, 35, 36, 39, 39, 39, 40, 40, 41, 41, 42, 42, 43, 44, 49, 49, 50, 50, 50, 51, 52, 54, 54, 54, 56, 59, 59, 59, 60, 62, 63, 63, 64, 66, 69, 70, 72, 73, 75, 77, 77, 77 (×2), 82, 83, 91, 94, 95, 98, 101, 101, 106, 106, 106, 118, 121, 121, 122.", "Along (ζ, ζ, 0), ζ = 0: as above; ζ = 1/3*: 16, 20, 20, 26, 26, 27, 29, 33, 34, 35, 37, 38, 38, 39, 40, 40, 40, 41, 42, 43, 45, 45, 46, 47, 50, 51, 51, 52, 53, 54, 54, 55, 56, 58, 59, 60, 61, 62, 62, 64, 65, 66, 69, 71, 72, 73, 76, 77, 77, 78, 78, 82, 84, 90, 94, 96, 98, 100, 101, 104, 105, 110, 115, 118, 122 (×2); ζ = 1/2: 20, 21, 21, 25, 26, 30, 30, 31, 32, 35, 36, 39, 39, 39, 40, 40, 41, 41, 42, 42, 43, 44, 49, 49, 50, 50, 50, 51, 52, 54, 54, 54, 56, 59, 59, 59, 60, 62, 63, 63, 64, 66, 69, 70, 72, 73, 75, 77, 77, 77 (×2), 82, 83, 91, 94, 95, 98, 101, 101, 106, 106, 106, 118, 121, 121, 122.", "Along (0, 0, ζ), ζ = 0: as above; ζ = 3/4*: 15 (×2), 25 (×2), 29, 29, 31 (×2), 32, 34 (×2), 34, 36 (×2), 40, 41 (×2), 42, 43 (×2), 47 (×2), 47, 48, 48 (×2), 49, 49, 50 (×2), 55, 58, 58 (×2), 59, 59 (×2), 61, 62 (×2), 62 (×2), 70 (×2), 73 (×2), 76 (×2), 76 (×2), 77, 82, 84, 92, 93 (×2), 98 (×2), 103, 104 (×2), 108, 116 (×2), 120, 122; ζ = 3/2: 25 (×4), 30 (×2), 30 (×4), 32 (×2), 40 (×4), 41 (×2), 43 (×4), 49 (×2), 51 (×4), 54 (×2), 57 (×2), 58 (×4), 62 (×4), 65 (×2), 70 (×4), 77 (×4), 78 (×2), 86 (×2), 97 (×4), 111 (×2), 112 (×4), 121 (×2)."]}, "run_times": {"this_calculation": ["The learned potential PET-OMAD, relaxation, and finite-displacement phonons in a supercell (176 atoms, 132 displacements): 86 s on 4 vCPUs (AMD EPYC).", "phonopy, phonon spectrum and thermal properties from given force constants (22 atoms): 2 s on 4 vCPUs (AMD EPYC).", "phonopy, phonon dispersion from given force constants (22 atoms): 2 s on 4 vCPUs (AMD EPYC).", "Together these used 6.0 vCPU-minutes."]}}